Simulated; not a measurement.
{"step": "CH2CHCHC* → CHCHCHC* + H*", "face": "Ru(10-11)", "about": "Part of a network of reactions for the thermal atomic layer deposition of Ru on itself. The slab was cut from the crystal at rev-vdW-DF2's lattice (a = 2.711, c = 4.276 Å), and is 6.5 Å thick, with its lowest 50% of atoms held. In rev-vdW-DF2 its surface energy is 10% above that of the lowest face that was tried, (0001). In rev-vdW-DF2's tests of this slab with Cl, CO and an adatom, a finer k-mesh than the energies' moved an energy of adsorption by up to 0.02 eV (1.0%), a wider cell (where the site was the same) by 0.008 eV (0.4%), and more held layers by 0.09 eV (4.8%), where the percentages are of those energies' mean size.", "method": "Plane-wave PAW DFT in our DFT code. rev-vdW-DF2 made the structures and vibrations, from starts that learned potentials proposed, and r²SCAN+rVV10, optB88-vdW and RPBE are single points on those structures. optB88-vdW is close kin to rev-vdW-DF2, so their agreement shows little, and RPBE has no dispersion, so it binds large fragments too weakly. A star marks what is adsorbed. Each fragment is alone in its cell on a clean face, where a film that grows is crowded and rough. Energies are electronic, with no zero-point energy unless they say so. The slab is Ru56, with its lowest 28 atoms held, in a cell of 0.93 nm² by 22.5 Å, with a dipole correction. Its k-mesh is 2×2 shifted for structures and 3×3 for energies, which are extrapolated from a Gaussian smearing of 0.2 eV. Each energy had a search for lower electronic states. rev-vdW-DF2's also tested for a magnet, and the other methods have spin only where it found one. Wavenumbers are with the slab held still, so by the reduced mass the stretch of a bond to one of its atoms is too low, by up to about half where that atom is much the lighter. Reactants and products are each at their lowest found, and apart, from runs that aren't among those timed here. Atoms count as bonded within 1.22 times the sum of their covalent radii plus 0.1 Å, and hollows of different stacking aren't told apart.", "search": "The learned potential PET-MAD began 18 scans and 40 guesses with the bonds half made, and refined the lowest, which it also tried at 24 other places. Another learned potential climbed from 32 copies of the lowest tops. DFT tried 4 of the lowest paths, and a lower one may exist. Moves between sites and conformers are taken to be faster than the step. One calculator jumped between all these structures, which is the likely cause of any warning on its trajectory's energy.", "known_errors": ["Against 15 barriers of small molecules on Ru, Rh, Ir and NiAl, derived from measurements (three are those of functionals that match molecular beams, one of them RPBE), the mean absolute error was 0.41 eV (46% of the mean size) in rev-vdW-DF2, 0.50 (55%) in r²SCAN+rVV10, 0.35 (39%) in optB88-vdW and 0.16 (18%) in RPBE. On average rev-vdW-DF2 put the 7 from the gas 0.56 eV (77%) too low, the 5 splittings on the surface 0.29 eV (31%) too low and the 3 recombinations 0.28 eV (22%) too high. In rev-vdW-DF2, 29 differences between them of over 0.2 eV (0.87 on average) were 58% off, and 86% had the right sign. So rev-vdW-DF2 missed our pass mark (0.2 eV and 25%, with differences under 50% off and 85% right in sign). RPBE met it. Trends between faces are barely tested. No measured case had a halogen, a precursor or a large ligand, or was on Mo or a silicide.", "A random 162 steps were searched again on PET-MAD alone, about three times as hard and from another seed. In rev-vdW-DF2 its top was over 0.1 eV lower (about 14% of a typical barrier) in 24, and that much higher in 11. Only 10 of the lower ones were converged saddles that lead to the products, and those were at most 0.5 eV lower.", "As a test of the program alone, VASP made r²SCAN+rVV10 single points on the same structures for 1099 steps of smaller fragments without spin. Its barriers differed from our DFT code's by a mean 0.004 eV (0.6% of their mean size), and by at most 0.03."], "outcome": "The top is a saddle that was converged on DFT's forces, with a negative curvature along its mode. DFT relaxations from its two sides gave the structures before and after it. Those could stop at 0.05 eV/Å, so either may be a shelf and no true minimum.", "top_above_the_reactants_eV": {"rev-vdW-DF2": 0.37, "r²SCAN+rVV10": 0.4, "optB88-vdW": 0.41, "RPBE": 0.39, "range": "0.04 eV, 10% of their mean size (0.04 eV without RPBE)"}, "reaction_energy_eV": {"rev-vdW-DF2": -0.44, "r²SCAN+rVV10": -0.5, "optB88-vdW": -0.34, "RPBE": -0.35, "range": "0.16 eV, 39% of their mean size (0.16 eV without RPBE)", "signs": "agree"}, "rates": {"about": "By transition-state theory, at kT/h over the highest in free energy of the top and the two sides, with no tunnelling, diffusion or count of equivalent paths. Where two fragments meet, a constant is per site, and is to be multiplied by both coverages. The adsorbate's atoms vibrate harmonically on a rigid slab, with imaginary modes and those under 50 cm⁻¹ raised to that, which understates the entropy of what is loosely bound.", "°C": [200, 300, 400], "forward": {"rev-vdW-DF2_zero_point_change_to_the_top_eV": -0.12, "rev-vdW-DF2_prefactor_over_the_top_at_300_°C_per_s": "8.5e+12", "log10_rate_constant_per_s": {"rev-vdW-DF2": [10.1, 10.7, 11.1], "r²SCAN+rVV10": [9.8, 10.4, 10.9], "optB88-vdW": [9.7, 10.3, 10.8], "RPBE": [9.9, 10.5, 10.9], "range": [0.4, 0.4, 0.3], "range_without_RPBE": [0.4, 0.4, 0.3]}}, "backward": {"rev-vdW-DF2_zero_point_change_to_the_top_eV": 0.02, "rev-vdW-DF2_prefactor_over_the_top_at_300_°C_per_s": "1.2e+13", "log10_rate_constant_per_s": {"rev-vdW-DF2": [4.1, 5.7, 6.8], "r²SCAN+rVV10": [3.2, 4.9, 6.2], "optB88-vdW": [4.7, 6.2, 7.3], "RPBE": [4.9, 6.4, 7.4], "range": [1.7, 1.5, 1.2], "range_without_RPBE": [1.5, 1.3, 1.1]}}}, "in_rev-vdW-DF2": {"apart": {"CH2CHCHC*": "C to 4 Ru; C to 1 Ru (×2); C to 2 Ru; H to 1 Ru", "CHCHCHC*": "C to 4 Ru; C to 1 Ru (×2); C to 3 Ru", "H*": "H to 3 Ru"}, "along_the_path": {"before": {"eV_against_the_top_on_the_structures_mesh": -0.38, "parting_C6–H8_Å": 1.15, "bonded": "C to 4 Ru; C to 1 Ru (×2); C to 2 Ru; H to 1 Ru"}, "top": {"eV_against_the_top_on_the_structures_mesh": 0.0, "parting_C6–H8_Å": 1.65, "bonded": "C to 4 Ru; C to 1 Ru (×2); C to 2 Ru; H to 1 Ru"}, "after": {"eV_against_the_top_on_the_structures_mesh": -0.48, "parting_C6–H8_Å": 2.69, "bonded": "C to 4 Ru; C to 1 Ru (×2); C to 2 Ru; H to 2 Ru"}}, "at_the_top": {"bonds_to_the_slab_Å": {"C1–Ru(s)": [2.09, 2.1, 2.19, 2.23], "C2–Ru(s)": [2.23], "C4–Ru(s)": [2.31], "C6–Ru(s)": [2.13, 2.14], "H8–Ru(s)": [1.66]}, "own_bonds_Å": {"C1–C2": 1.44, "C2–H3": 1.09, "C2–C4": 1.42, "C4–H5": 1.09, "C4–C6": 1.47, "C6–H7": 1.1}, "bader_charge_e": -0.86, "bader_charges_e": {"C1": -0.55, "C2": -0.07, "H3": 0.06, "C4": -0.09, "H5": 0.05, "C6": -0.28, "H7": 0.05, "H8": -0.05}, "work_function_eV": {"clean": 5.2, "with_it": 4.58}, "d_band_centre_of_the_bonded_atoms_when_clean_eV": -1.38, "largest_move_of_a_slab_atom_Å": 0.14, "wavenumbers_cm-1": "829i 158 222 279 331 410 429 433 515 521 726 791 821 887 963 1069 1119 1154 1321 1360 1824 2947 3052 3067", "structure_Å": "C1 0.00 0.00 0.91; C2 -0.48 0.79 2.02; H3 0.15 1.46 2.60; C4 -1.89 0.73 2.21; H5 -2.37 1.38 2.95; C6 -2.64 -0.36 1.59; H7 -3.44 -0.78 2.22; H8 -1.83 -1.79 1.68; Ru(s) 1.26 1.41 -0.27; Ru(s) 1.23 -1.25 -0.22; Ru(s) -1.37 1.50 0.09; Ru(s) -1.42 -1.34 0.13; Ru(s) -3.62 0.06 -0.25"}}, "run_times": ["a search for a fragment's poses with the learned potential PET-MAD (64 atoms): 299 s on 16 vCPUs (Intel Xeon).", "a search for a step's saddles with the learned potential PET-MAD (64 atoms): 266 s on 16 vCPUs (AMD EPYC).", "rev-vdW-DF2 search for a saddle and its ends in our DFT code, with the learned potential PET-MAD choosing the steps, 2 runs (64 atoms): 376 to 1,622 s each on 16 vCPUs (AMD EPYC, Intel Xeon).", "rev-vdW-DF2 relaxation of a slab in our DFT code (56 atoms): 27 s on 16 vCPUs (AMD EPYC).", "rev-vdW-DF2 single point on a slab in our DFT code, with a search for lower electronic states, 3 runs (56 to 64 atoms): 19 to 404 s each on 16 vCPUs (AMD EPYC, Intel Xeon).", "r²SCAN+rVV10 single point on a slab in our DFT code, with a search for lower electronic states, 2 runs (56 to 64 atoms): 134 to 240 s each on 16 vCPUs (AMD EPYC, Intel Xeon).", "optB88-vdW single point on a slab in our DFT code, with a search for lower electronic states, 2 runs (56 to 64 atoms): 45 to 47 s each on 16 vCPUs (AMD EPYC).", "RPBE single point on a slab in our DFT code, with a search for lower electronic states, 2 runs (56 to 64 atoms): 65 to 134 s each on 16 vCPUs (Intel Xeon).", "searches for saddles and their ends with a learned potential, and not DFT (64 atoms): 14 s on one shared H100.", "rev-vdW-DF2 force constants of an adsorbate by finite differences in our DFT code, 2 runs (64 atoms): 452 to 935 s each on 16 vCPUs (Intel Xeon)."]}